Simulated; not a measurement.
{"reaction": "Ta(NEt)(OMe)3 → Ta(NEt)(OMe)2 + OMe", "what": "Loss of OMe from (ethylimido)trimethoxotantalum as a radical, in the gas", "ligands": {"NEt": "ethylimido", "OMe": "methoxo"}, "about": "Each species is calculated as one uncharged molecule in vacuum, in its lowest form found, whatever its form in a real solid, liquid or vapour. Molecules are chosen to fill series, and some have never been made.", "series": ["Loss of X from Ta(NEt)X3 as a radical, in the gas", "Loss of OMe from Ta(OMe)3Z (Z doubly bound) as a radical, in the gas"], "method": {"program": "The DFT code, in Gaussian basis sets, with all electrons and scalar relativity (X2C).", "structures": "Shapes, conformers and spins were searched with the learned potential OrbMol-v2. The lowest few of each spin were then relaxed in PBE0-D3(BJ), which also gave the harmonic vibrations. That used x2c-TZVPPall on C and H, and the energies' basis on other atoms.", "energies": "Single points on those structures, each with a search for lower electronic states, in x2c-TZVPPall (quadruple zeta from K on) with added diffuse functions, and with no counterpoise correction. Open shells are unrestricted, and so is a singlet where that lowers it. Each species has the spin that is lowest in ωB97M-V, which is the main method. ωB97M(2) is a double hybrid. Its second-order term can fail badly for a partly filled d shell, above all in the first row.", "CCSD(T)": "On restricted Hartree–Fock orbitals, in x2c-TZVPPall, plus MP2's change on going to x2c-QZVPPall with added diffuse functions. Hf to Hg instead have cc-pwCVTZ-PP and cc-pwCVQZ-PP, with core potentials. The valence is correlated, with any shells just under it, and the rest is frozen. It isn't extrapolated to a complete basis.", "thermal_terms": "An ideal gas at 1 bar, of rigid rotors with PBE0-D3(BJ)'s unscaled harmonic vibrations. The entropy of modes under about 100 cm⁻¹ is damped by Grimme's formula. Only one conformer counts, so entropies and free energies of floppy molecules are rough. All the methods share these terms, and the spin–orbit shift.", "charges_and_bond_orders": "Intrinsic charges and spin populations come from the DFT code's own form of intrinsic atomic orbitals, and bond orders are Wiberg–Mayer indices in similar orbitals.", "spin_orbit_coupling": "Its shift is that of self-consistent two-component PBE0, in a triple-zeta basis with spin–orbit core potentials on heavy atoms. A light degenerate radical has its first-order lowering instead, and a free F, Cl or Br atom has its hydride's shift plus that lowering (an atom's from the DFT code's built-in PBE atom)."}, "check_against_measurements": "This reaction counts as unchecked, as the check had too few cases like it. On 30 measured transition metals' bond enthalpies (nearly all to F, Cl or methyl, and none of them to Zr or Hf), ωB97M-V is off by a mean of 18 kJ/mol (4.8%), and passes the marks that were set beforehand.", "check_of_the_search": "Of 139 random reactions that were searched again, with 2.5 times the effort and other random starts, 0 of 263 species and 2 of 32 saddles came out over 4 kJ/mol lower. The largest fall in a barrier was 41 kJ/mol (13%). The reaction enthalpies moved by a mean of 0.1 kJ/mol (0.04%). That leaves out 1 whose repeat hadn't ended.", "products_less_reactants": {"enthalpy_at_298_K_kJ_per_mol": {"ωB97M-V": 462.9, "PBE0-D3(BJ)": 450.9, "r²SCAN-D4": 451.1, "ωB97M(2)": 471.3, "CCSD(T)": 475.6}, "agreement": "The 5 values agree on its sign. They span 25 kJ/mol, or 5% of ωB97M-V's.", "its_parts_kJ_per_mol": {"ωB97M-V electronic energy": 477.8, "spin–orbit shift": -1.2, "PBE0-D3(BJ) zero-point energy": -15.8, "heating to 298 K": 2.1}, "PBE0-D3(BJ)_entropy_at_298_K_J_per_mol_K": 182, "ωB97M-V_Gibbs_energy_at_1_bar_kJ_per_mol": {"298 K": 409, "500 K": 370, "700 K": 332}, "D3(BJ)_dispersion's_part_of_PBE0's_value_kJ_per_mol": 10.9}, "the_broken_bond_in_PBE0-D3(BJ)": {"ligand": "OMe", "distances_Å": {"Ta–O": 1.895}, "bond_order": 0.92, "relaxed_force_constant_N_per_m": 399, "ligand's_intrinsic_charge_e": -0.38, "ligand's_Bader_charge_e": -0.62, "electronic_energy_to_part_the_unrelaxed_fragments_kJ_per_mol": 491, "their_relaxation_afterwards_kJ_per_mol": {"the rest": -21, "the ligand": -5}}, "ceilings_on_the_rate": {"method": "A rough ceiling, as no path was searched: the equilibrium constant, times the rate at which the two products would rejoin if every collision of hard spheres 5 Å across did so, and at most kT/h. A barrier to rejoining, a change of spin or the need to line up makes the real rate lower, perhaps by powers of ten. It's the forward rate alone, in the high-pressure limit, so a small molecule at a reactor's pressure can be far slower, and a surface far faster. The rates aren't checked against measurements, and an error of 10 kJ/mol changes one 8-fold at 300 °C. The methods share their entropies, whose error can be tenfold too, and isn't in the spread.", "200 °C": {"log10_of_the_rate_per_s": {"ωB97M-V": -31.6, "PBE0-D3(BJ)": -30.2, "r²SCAN-D4": -30.3, "ωB97M(2)": -32.5, "CCSD(T)": -33.0}, "spread_across_methods_in_powers_of_ten": 2.7, "in_ωB97M-V": {"set_by": "the products' parting", "ΔH_kJ_per_mol": 462, "log10_of_the_prefactor_of_exp(−ΔH/RT)_per_s": 19.4}}, "300 °C": {"log10_of_the_rate_per_s": {"ωB97M-V": -22.6, "PBE0-D3(BJ)": -21.5, "r²SCAN-D4": -21.5, "ωB97M(2)": -23.4, "CCSD(T)": -23.8}, "spread_across_methods_in_powers_of_ten": 2.3, "in_ωB97M-V": {"set_by": "the products' parting", "ΔH_kJ_per_mol": 461, "log10_of_the_prefactor_of_exp(−ΔH/RT)_per_s": 19.4}}, "400 °C": {"log10_of_the_rate_per_s": {"ωB97M-V": -16.3, "PBE0-D3(BJ)": -15.4, "r²SCAN-D4": -15.4, "ωB97M(2)": -17.0, "CCSD(T)": -17.3}, "spread_across_methods_in_powers_of_ten": 1.9, "in_ωB97M-V": {"set_by": "the products' parting", "ΔH_kJ_per_mol": 460, "log10_of_the_prefactor_of_exp(−ΔH/RT)_per_s": 19.3}}}, "species": [{"species": "Ta(NEt)(OMe)3", "name": "(ethylimido)trimethoxotantalum", "formula": "C5H14NO3Ta", "spin": "singlet", "starts_relaxed": {"by the learned potential": 40, "by DFT, until clearly higher": 2}, "in_PBE0-D3(BJ)": {"bonds_to_the_centre": [{"ligand": "NEt", "count": 1, "distances_Å": {"Ta–N": 1.767}, "bond_order": 1.98, "relaxed_force_constant_N_per_m": 764, "ligand's_intrinsic_charge_e": -0.49}, {"ligand": "OMe", "count": 3, "distances_Å": {"Ta–O": 1.894}, "bond_order": 0.92, "relaxed_force_constant_N_per_m": 401, "ligand's_intrinsic_charge_e": -0.38}], "angles_degrees": {"N–Ta–O": [109], "O–Ta–O": [110]}, "centre's_charge_e": {"intrinsic": 1.62, "Bader": 2.75}, "dipole_moment_D": 1.09, "highest_filled_level_eV": -6.84, "orbital_gap_eV": 6.53, "zero_point_energy_kJ_per_mol": 514.8, "entropy_at_298_K_J_per_mol_K": 539, "strongest_harmonic_infrared_bands_[cm⁻¹,km/mol]": [[551, 307], [1168, 756], [1191, 401], [3016, 287], [3089, 186]], "atoms_Å": "Ta 0.000 0.000 0.000; C -1.956 2.710 -2.194; C -1.026 2.847 -0.998; N -0.553 1.591 -0.534; H -2.826 2.104 -1.931; H -1.441 2.222 -3.023; H -2.306 3.688 -2.531; H -0.177 3.486 -1.272; H -1.551 3.370 -0.189; C -1.598 -1.528 -2.216; O -0.757 -1.326 -1.120; H -2.447 -2.153 -1.925; H -1.978 -0.578 -2.604; H -1.053 -2.040 -3.015; C 3.006 0.704 -0.462; O 1.891 -0.060 -0.110; H 3.664 0.826 0.403; H 2.710 1.696 -0.819; H 3.568 0.200 -1.253; C -1.254 0.339 2.837; O -0.558 -0.271 1.791; H -1.624 1.326 2.544; H -2.105 -0.282 3.130; H -0.598 0.454 3.705"}}, {"species": "Ta(NEt)(OMe)2", "name": "(ethylimido)dimethoxotantalum", "formula": "C4H11NO2Ta", "spin": "doublet", "⟨S²⟩_in_ωB97M-V": 0.754, "starts_relaxed": {"by the learned potential": 32, "by DFT, until clearly higher": 3}, "in_PBE0-D3(BJ)": {"bonds_to_the_centre": [{"ligand": "NEt", "count": 1, "distances_Å": {"Ta–N": 1.768}, "bond_order": 2.01, "relaxed_force_constant_N_per_m": 743, "ligand's_intrinsic_charge_e": -0.48}, {"ligand": "OMe", "count": 2, "distances_Å": {"Ta–O": 1.888}, "bond_order": 0.95, "relaxed_force_constant_N_per_m": 410, "ligand's_intrinsic_charge_e": -0.37}], "angles_degrees": {"N–Ta–O": [117], "O–Ta–O": [126]}, "centre's_charge_e": {"intrinsic": 1.23, "Bader": 2.19}, "centre's_intrinsic_spin_population": 1.11, "dipole_moment_D": 0.65, "highest_filled_level_eV": -5.44, "orbital_gap_eV": 3.67, "zero_point_energy_kJ_per_mol": 403.6, "entropy_at_298_K_J_per_mol_K": 488, "strongest_harmonic_infrared_bands_[cm⁻¹,km/mol]": [[1195, 677], [1214, 150], [1375, 223], [3022, 210], [3096, 110]], "atoms_Å": "Ta 0.000 0.000 0.000; C 2.822 -0.111 -2.834; C 1.373 -0.570 -2.819; N 0.734 -0.336 -1.573; H 3.396 -0.637 -2.068; H 3.285 -0.302 -3.805; H 2.884 0.959 -2.626; H 1.326 -1.641 -3.056; H 0.818 -0.059 -3.616; C 2.292 1.354 1.779; O 1.101 0.806 1.305; H 3.075 1.314 1.016; H 2.134 2.397 2.066; H 2.631 0.802 2.660; C -3.071 -0.863 -0.258; O -1.835 -0.405 0.197; H -3.412 -1.694 0.366; H -3.811 -0.061 -0.195; H -3.009 -1.204 -1.295"}}, {"species": "OMe", "name": "methoxyl radical", "formula": "CH3O", "smiles": "C[O]", "spin": "doublet", "⟨S²⟩_in_ωB97M-V": 0.754}], "run_times": ["search over shapes, conformers and spins, with the learned potential OrbMol-v2, 3 runs (5 to 24 atoms): 16 to 174 s each on 4 vCPUs (AMD EPYC).", "PBE0-D3(BJ) relaxations and vibrations, in the DFT code (24 atoms): 370 s on 16 vCPUs (AMD EPYC).", "single points in four functionals, with PBE0's charges and bond orders, in the DFT code (24 atoms): 142 s on 16 vCPUs (AMD EPYC).", "PBE0-D3(BJ) relaxations and vibrations, in the DFT code (19 atoms): 1,224 s on 8 vCPUs (AMD EPYC).", "single points in four functionals, with PBE0's charges and bond orders, in the DFT code (19 atoms): 339 s on 8 vCPUs (AMD EPYC).", "PBE0-D3(BJ) relaxations and vibrations, in the DFT code (5 atoms): 26 s on 4 vCPUs (AMD EPYC).", "single points in four functionals, with PBE0's charges and bond orders, in the DFT code (5 atoms): 17 s on 4 vCPUs (AMD EPYC).", "PBE0 single points without and with spin–orbit coupling, in the DFT code, 2 runs (19 to 24 atoms): 23 to 83 s each on 8 vCPUs (AMD EPYC).", "CCSD(T) in a triple-zeta basis, and MP2 in a quadruple-zeta one, in the DFT code, 2 runs (19 to 24 atoms): 39 to 57 s each on one H200.", "PBE0 single points without and with spin–orbit coupling, in the DFT code (5 atoms): 7 s on 4 vCPUs (AMD EPYC).", "CCSD(T) in a triple-zeta basis, and MP2 in a quadruple-zeta one, in the DFT code (5 atoms): 16 s on 4 vCPUs (AMD EPYC).", "PBE0-D3(BJ) single points of the two unrelaxed fragments, in the DFT code (19 atoms): 31 s on 8 vCPUs (AMD EPYC)."]}